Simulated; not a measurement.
{"formula": "SrCaBi3", "space_group": "Pnna", "property": "electric field gradients and quadrupole couplings", "method": {"name": "r²SCAN+rVV10", "program": "dft", "known_error": "In our tests on 74 crystals, 83 quadrupole couplings of various elements lay typically 10% from the measured ones, and within 25% four times in five, though small ones can be far off."}, "notes": ["The gradients are for atoms at rest. Vzz is the tensor's principal value of largest size. A coupling is the size of eQVzz/h, for the isotope's tabulated quadrupole moment Q (Stone, IAEA, INDC(NDS)-0833, 2021, and for Bi arXiv:2503.19488). A site's number counts its element's sites in the structure's order. The gradients are calculated with harder PAW data than usual, which can change the gradients at elements other than Bi by about a tenth.", "Spin–orbit coupling is left out, which can move the gradients at and beside Bi. In our tests it moved some heavy elements' by next to nothing, and Bi's in Bi₂Se₃ by over half."], "caution": "Some of these results are doubtful; see the notes after them.", "values": {"sites": {"Sr": {"Vzz_1e21_V_per_m2": -1.29, "asymmetry": 0.67, "isotope": "87Sr", "quadrupole_coupling_size_MHz": 9.49, "highest_NQR_line_MHz": 1.52}, "Ca": {"Vzz_1e21_V_per_m2": 0.91, "asymmetry": 0.74, "isotope": "43Ca", "quadrupole_coupling_size_MHz": 0.897, "highest_NQR_line_MHz": 0.181}, "Bi1": {"Vzz_1e21_V_per_m2": -78.5, "asymmetry": 0.84, "Vzz_axis": "at 88° to its shortest bond (to Bi)", "isotope": "209Bi", "quadrupole_coupling_size_MHz": 801, "highest_NQR_line_MHz": 126}, "Bi2": {"Vzz_1e21_V_per_m2": -99.3, "asymmetry": 0.43, "Vzz_axis": "at 87° to its shortest bond (to Bi)", "isotope": "209Bi", "quadrupole_coupling_size_MHz": 1013, "highest_NQR_line_MHz": 166}}}, "structure": {"cell": {"a": 15.088, "b": 6.753, "c": 6.519}, "sites": [["Sr", "4c", 0.25, 0, 0.0572], ["Ca", "4d", 0.5009, 0.25, 0.25], ["Bi", "4d", 0.0618, 0.25, 0.25], ["Bi", "8e", 0.149, 0.5624, 0.9238]], "relaxed_in": "r²SCAN+rVV10", "starting_structure": "a calculated one from the Alexandria database"}, "ground_state": {"method": "r²SCAN+rVV10", "program": "dft", "energy_above_hull_meV_per_atom": 2, "magnetic_order": "none"}, "notes_on_the_results": {"notes": ["By Löwdin's projections, Bi1's p orbital along the axis of Vzz holds 1.49 electrons, and the two across it 1.08 each on average; Bi2's p orbital along the axis of Vzz holds 1.47 electrons, and the two across it 1.00 each on average. These counts move charge from anions to cations, so they compare only between sites with like neighbours, and to about 0.03 electron. In our tests such counts followed large changes of a gradient, but not always those of about 10%.", "At Sr and Ca, a coarser mesh of k-points may change the gradient by up to a quarter, or by 0.04 × 10²¹ V/m² where it is small.", "Where the asymmetry is near 1, Vzz's sign and axis say little."]}, "run_times": {"this_property": ["r²SCAN+rVV10 single point with electric field gradients, 2 runs (20 atoms, 800 eV cutoff): 52 s (144 k-points) and 3.3 min (294 k-points) on 16 vCPUs.", "r²SCAN+rVV10 single point (20 atoms, 144 k-points): 25 s on 16 vCPUs (AMD EPYC).", "Together these used 73 vCPU-minutes."]}}